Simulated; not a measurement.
{"formula": "Fe4(PO4)3", "space_group": "Cc", "property": "magnetic ground state among collinear orders", "method": {"name": "r²SCAN+U (U = 2.5 eV on Fe)", "program": "dft", "known_error": "On oxides and halides with a U in our tests, it told rightly whether a magnet has a net moment or is an antiferromagnet in 158 of 184, missed measured ordered moments by 0.3 μB on average, and gave an order to 10 of 11 that really have none. Its competing phases and elements may have used any of our builds. Put on one zero, their energies agreed within 0.13 meV per atom in nine of ten, but about one magnetic run in fifty ended in another state."}, "notes": ["The moments are spins alone, and a site's is that within a sphere whose radius is about 0.4 of its atom's shortest bond.", "A label such as Fe1 counts that element's sites, in the structure's order.", "In our tests on oxides, the gap in r²SCAN with a U missed measured ones by 0.5 eV on average, and was about as often too wide as too narrow."], "caution": "Some of these results are doubtful; see the notes after them.", "values": {"magnetic_order": "antiferromagnetic", "kind_of_order_is_decided_in_this_method": true, "net_moment_μB_per_formula_unit": 0.0, "site_moments_μB": {"Fe1": [3.38, -3.38], "Fe2": [3.47, -3.47], "Fe3": [3.42, -3.42], "Fe4": [3.98, -3.98], "O1": [0.04, -0.04], "O2": [0.03, -0.03], "O3": [0.06, -0.06], "O4": [0.05, -0.05], "O6": [0.08, -0.08], "O7": [0.08, -0.08], "O8": [0.09, -0.09], "O9": [0.08, -0.08], "O10": [0.07, -0.07], "O12": [0.08, -0.08]}, "list_of_orders": [{"order": "the ground state's order (spins opposed in none of the Fe1–Fe2 pairs at 3.19 Å, all of the Fe1–Fe1 pairs at 3.25 Å, none of the Fe2–Fe4 pairs at 3.26 Å, none of the Fe2–Fe3 pairs at 3.27 Å and all of the Fe1–Fe4 pairs at 3.82 Å)", "energy_meV_per_magnetic_atom": -16.3}, {"order": "spins opposed in none of the Fe1–Fe2 pairs at 3.19 Å, all of the Fe1–Fe1 pairs at 3.25 Å, all of the Fe2–Fe4 pairs at 3.26 Å, none of the Fe2–Fe3 pairs at 3.27 Å and all of the Fe1–Fe4 pairs at 3.82 Å", "energy_meV_per_magnetic_atom": -15.0}, {"order": "spins opposed in half of the Fe1–Fe2 pairs at 3.19 Å, all of the Fe1–Fe1 pairs at 3.25 Å, half of the Fe2–Fe4 pairs at 3.26 Å, half of the Fe2–Fe3 pairs at 3.27 Å and all of the Fe1–Fe4 pairs at 3.82 Å", "energy_meV_per_magnetic_atom": -13.8}, {"order": "spins opposed in all of the Fe1–Fe2 pairs at 3.19 Å, all of the Fe1–Fe1 pairs at 3.25 Å, all of the Fe2–Fe4 pairs at 3.26 Å, all of the Fe2–Fe3 pairs at 3.27 Å and all of the Fe1–Fe4 pairs at 3.82 Å", "energy_meV_per_magnetic_atom": -13.5}, {"order": "parallel spins", "energy_meV_per_magnetic_atom": 0}]}, "structure": {"cell": {"a": 12.088, "b": 12.665, "c": 6.497, "beta": 115.03}, "sites": [["Fe", "4a", 0, 0.0037, 0], ["Fe", "4a", 0.0038, 0.2553, 0.0102], ["Fe", "4a", 0.2171, 0.3543, 0.8828], ["Fe", "4a", 0.2919, 0.154, 0.6472], ["P", "4a", 0.0076, 0.2101, 0.513], ["P", "4a", 0.2447, 0.3811, 0.3954], ["P", "4a", 0.2676, 0.1078, 0.135], ["O", "4a", 0.0491, 0.2756, 0.7284], ["O", "4a", 0.1074, 0.1303, 0.5141], ["O", "4a", 0.1293, 0.1074, 0.0755], ["O", "4a", 0.1655, 0.3357, 0.1585], ["O", "4a", 0.21, 0.4916, 0.4278], ["O", "4a", 0.2341, 0.3072, 0.5765], ["O", "4a", 0.2877, 0.1741, 0.9546], ["O", "4a", 0.3143, 0.0045, 0.6451], ["O", "4a", 0.3351, 0.161, 0.3703], ["O", "4a", 0.3821, 0.3792, 0.4329], ["O", "4a", 0.409, 0.3716, 1.0014], ["O", "4a", 0.4642, 0.2193, 0.8009]], "relaxed_in": "r²SCAN+U (U = 2.5 eV on Fe)", "starting_structure": "a calculated one from the Materials Project"}, "ground_state": {"method": "r²SCAN+U", "program": "dft", "energy_above_hull_meV_per_atom": 16}, "notes_on_the_results": {"notes": ["By their coarse meshes of k-points, the list's energies can be several meV off.", "Spins are parallel out to 3.19 Å, and opposed in all of the Fe1–Fe1 pairs at 3.25 Å and in none of the Fe2–Fe4 pairs at 3.26 Å. The spins form alternating (1 0 −1) layers, 0.9 to 1.2 Å apart.", "This is the lowest state found from 75 collinear starts. The list's distances and energies, per Fe, are from rougher runs with fewer k-points, on the structure relaxed from parallel spins. With the two compared states relaxed and with the full k-points, this state lies 16.7 meV per Fe below parallel spins. The list leaves out further states, from −13.7 up.", "The electrons with a U may settle in several states, and this is the lowest that a search found in this cell."]}}